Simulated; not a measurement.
{"formula": "Y3Pd5Ga6", "space_group": "Pmmn", "property": "electric field gradients and quadrupole couplings", "method": {"name": "r²SCAN", "program": "our DFT code", "known_error": "In our tests on 74 crystals, 83 quadrupole couplings of various elements lay typically 10% from the measured ones, and within 25% four times in five, though small ones can be far off."}, "notes": ["The gradients are for atoms at rest. Vzz is the tensor's principal value of largest size. A coupling is the size of eQVzz/h, for the isotope's tabulated quadrupole moment Q (Stone, IAEA, INDC(NDS)-0833, 2021). A site's number counts its element's sites in the structure's order."], "caution": "Some of these results are doubtful; see the notes after them.", "structure": {"origin_choice": 2, "cell": {"a": 4.278, "b": 12.707, "c": 9.231}, "sites": [["Y", "2a", 0.25, 0.25, 0.2461], ["Y", "4e", 0.25, 0.552, 0.2522], ["Pd", "2a", 0.25, 0.25, 0.7097], ["Pd", "4e", 0.25, 0.1336, 0.9677], ["Pd", "4e", 0.25, 0.5922, 0.6316], ["Ga", "2b", 0.25, 0.75, 0.0782], ["Ga", "2b", 0.25, 0.75, 0.4608], ["Ga", "4e", 0.25, 0.0988, 0.5195], ["Ga", "4e", 0.25, 0.5719, 0.9079]], "relaxed_in": "r²SCAN", "starting_structure": "a calculated one from the Alexandria database"}, "values": {"sites": {"Y1": {"Vzz_1e21_V_per_m2": -5.1, "asymmetry": 0.31}, "Y2": {"Vzz_1e21_V_per_m2": 5.61, "asymmetry": 0.36}, "Pd1": {"Vzz_1e21_V_per_m2": 1.69, "asymmetry": 0.58, "isotope": "105Pd", "quadrupole_coupling_size_MHz": 27.0, "highest_NQR_line_MHz": 7.66}, "Pd2": {"Vzz_1e21_V_per_m2": 9.26, "asymmetry": 0.21, "isotope": "105Pd", "quadrupole_coupling_size_MHz": 148, "highest_NQR_line_MHz": 44.0}, "Pd3": {"Vzz_1e21_V_per_m2": 4.32, "asymmetry": 0.27, "isotope": "105Pd", "quadrupole_coupling_size_MHz": 68.9, "highest_NQR_line_MHz": 20.4}, "Ga1": {"Vzz_1e21_V_per_m2": 7.7, "asymmetry": 0.52, "Vzz_axis": "along c", "isotope": "69Ga", "quadrupole_coupling_size_MHz": 31.9, "highest_NQR_line_MHz": 16.6}, "Ga2": {"Vzz_1e21_V_per_m2": 3.21, "asymmetry": 0.19, "Vzz_axis": "along a", "isotope": "69Ga", "quadrupole_coupling_size_MHz": 13.3, "highest_NQR_line_MHz": 6.68}, "Ga3": {"Vzz_1e21_V_per_m2": 4.88, "asymmetry": 0.97, "Vzz_axis": "at 89° to its shortest bond (to Pd)", "isotope": "69Ga", "quadrupole_coupling_size_MHz": 20.2, "highest_NQR_line_MHz": 11.6}, "Ga4": {"Vzz_1e21_V_per_m2": 5.12, "asymmetry": 0.39, "Vzz_axis": "towards a neighbouring Pd", "isotope": "69Ga", "quadrupole_coupling_size_MHz": 21.2, "highest_NQR_line_MHz": 10.8}}}, "ground_state": {"method": "r²SCAN", "program": "our DFT code", "energy_above_hull_meV_per_atom": 8, "magnetic_order": "none"}, "notes_on_the_results": {"notes": ["By Löwdin's projections, Ga1's p orbital along the axis of Vzz holds 0.70 electrons, and the two across it 0.83 each on average; Ga3's p orbital along the axis of Vzz holds 0.70 electrons, and the two across it 0.82 each on average; Ga4's p orbital along the axis of Vzz holds 0.73 electrons, and the two across it 0.82 each on average. These counts move charge from anions to cations, so they compare only between sites with like neighbours, and to about 0.03 electron. In our tests an imbalance of under 0.2 electron followed the gradient poorly.", "The gradient at Pd1, Pd2 and Pd3 is what is left of large parts that cancel. In our repeats of gradients over 0.3 × 10²¹ V/m² that passed our other checks, our DFT code's and VASP's sizes differed by over a quarter at 3 of 36 sites of Pd and 12 of 55 of Pt.", "At Y1, Y2, Pd1, Pd2 and Pd3, a coarser mesh of k-points may change the gradient by up to a quarter, or by 0.04 × 10²¹ V/m² where it is small.", "Where the asymmetry is near 1, Vzz's sign and axis say little."]}, "run_times": {"this_property": ["Our DFT code, r²SCAN single point with electric field gradients, 2 runs (28 atoms): 38 s (192 k-points) and 38 s (120 k-points) on 16 vCPUs (Intel Xeon).", "Our DFT code, r²SCAN single point (28 atoms, 192 k-points): 65 s on 16 vCPUs (Intel Xeon).", "Together these used 38 vCPU-minutes."]}}